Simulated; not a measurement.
{"series": "Wet etching by water, with 3 further water molecules: MCl₂(H₂O)–NHM(OH)₂(H₂O)", "what_changes": "the element M", "about": "These values are gathered from the members' own records, and the series may have further members that aren't given here. A pair of members is compared in the methods that have both. The methods disagree on it if two put it in opposite orders, each by more than any stated margin, and it's otherwise too close to tell if one is within that margin. Signs are counted likewise. A percentage is null where the mean size is within the margin. Agreement between methods doesn't show that they're right.", "quantities": [{"quantity": "the free-energy barrier at 25 °C, in kJ/mol, as the largest rise from the separate reactants, their complex or an intermediate", "methods_and_checks": ["Each cluster is a free molecule, whose name gives the bond that breaks after a dash, or as atoms 1 and 2 of its SMILES, and one step's rate isn't a film's etch rate. The functionals' values are def2-TZVPD single points by PySCF 2.15.1, in SMD water unless another continuum is named, on B3LYP-D4's structures, which a learned potential proposed, and with B3LYP-D4's vibrations. Any CCSD(T) is Psi4 1.11's DLPNO, with MP2's correction to the basis limit and ωB97M-V's solvation. The separate reactants are the cluster alone, and the etchant with its waters, each at 1 mol/L but for water, which is pure. Every method's barrier is along the path whose top is the lowest found by ωB97M-V, though it may start from a minimum beside that path, and every method's highest free energy is on that same path, which needn't be the lowest by the other methods. These calculations missed their check against measurements. ωB97M-V's barriers are 13 kJ/mol (17%) off on average for molecules in water, and order 49 of 53 clearly different pairs rightly, but its differences are about as far off as the measured ones are large. Against films' etch rates it's 27 kJ/mol (30%) off for Si, Ge and their compounds, and 44 (54%) too low for metals' oxides. It orders only 24 of 35 clear pairs of films rightly, and wrongly makes nitride faster than silica in dilute HF, and Ge slower than Si in H₂O₂.", "A metal starts with at most four neighbours here, fewer than it has in many solids, and so may react far more easily than its film. Its levels include its uptake of water, which is taken to be fast, so they aren't like for like with a nonmetal's. It can take up only the case's own few waters, which it shares with any second metal, so it may still have too few."], "members": [{"member": "AlCl₂(H₂O)–NHAl(OH)₂(H₂O)", "note": "Hydrolysis. The cluster's form has NH₂(Al)(Al) and OH(Al) in place of the named form's NH(Al)(Al) and OH₂(Al), since none was found that is clearly lower by ωB97M-V.", "ωB97M-V": 62.2, "PBE0-D3(BJ)": 61.4, "r²SCAN-D4": 57.6, "LC-ωPBE-D3(BJ)": 66.1, "ωB97M-V in C-PCM": 67.2}, {"member": "GaCl₂(H₂O)–NHGa(OH)₂(H₂O)", "note": "Hydrolysis. The cluster's form has NH₂(Ga)(Ga) and OH(Ga) in place of the named form's NH(Ga)(Ga) and OH₂(Ga), since none was found that is clearly lower by ωB97M-V.", "ωB97M-V": 51.8, "PBE0-D3(BJ)": 53.4, "r²SCAN-D4": 48.9, "LC-ωPBE-D3(BJ)": 58.6, "ωB97M-V in C-PCM": 32.7}, {"member": "InCl₂(H₂O)–NHIn(OH)₂(H₂O)", "note": "Hydrolysis. The cluster's form has NH₂(In)(In) and OH(In) in place of the named form's NH(In)(In) and OH₂(In), since none was found that is clearly lower by ωB97M-V.", "ωB97M-V": 59.9, "PBE0-D3(BJ)": 65.6, "r²SCAN-D4": 59.5, "LC-ωPBE-D3(BJ)": 64.9, "ωB97M-V in C-PCM": 57.6}, {"member": "ScCl₂(H₂O)–NHSc(OH)₂(H₂O)", "note": "Hydrolysis. The cluster's form has NH₂(Sc)(Sc) and OH(Sc) in place of the named form's NH(Sc)(Sc) and OH₂(Sc), since none was found that is clearly lower by ωB97M-V.", "ωB97M-V": 68.6, "PBE0-D3(BJ)": 58.5, "r²SCAN-D4": 52.8, "LC-ωPBE-D3(BJ)": 64.0, "ωB97M-V in C-PCM": 73.2}], "agreement": {"margin": 4.0, "all methods": {"on_each_member's_sign": {"agree": 4, "disagree": 0}, "on_each_pair's_order": {"agree": 2, "disagree": 3, "too_close_to_tell": 1}}, "PBE0-D3(BJ) against ωB97M-V": {"on_each_member's_sign": {"agree": 4, "disagree": 0}, "on_each_pair's_order": {"agree": 3, "disagree": 1, "too_close_to_tell": 2}, "mean_difference": -0.9, "mean_absolute_difference_as_percent_of_the_mean_size": 7.5, "mean_absolute_difference_in_changes_between_members_as_percent_of_their_mean_size": 94.5}, "r²SCAN-D4 against ωB97M-V": {"on_each_member's_sign": {"agree": 4, "disagree": 0}, "on_each_pair's_order": {"agree": 2, "disagree": 2, "too_close_to_tell": 2}, "mean_difference": -5.92, "mean_absolute_difference_as_percent_of_the_mean_size": 9.8, "mean_absolute_difference_in_changes_between_members_as_percent_of_their_mean_size": 90.9}, "LC-ωPBE-D3(BJ) against ωB97M-V": {"on_each_member's_sign": {"agree": 4, "disagree": 0}, "on_each_pair's_order": {"agree": 3, "disagree": 0, "too_close_to_tell": 3}, "mean_difference": 2.78, "mean_absolute_difference_as_percent_of_the_mean_size": 8.4, "mean_absolute_difference_in_changes_between_members_as_percent_of_their_mean_size": 67.0}, "ωB97M-V in C-PCM against ωB97M-V": {"on_each_member's_sign": {"agree": 4, "disagree": 0}, "on_each_pair's_order": {"agree": 5, "disagree": 0, "too_close_to_tell": 1}, "mean_difference": -2.95, "mean_absolute_difference_as_percent_of_the_mean_size": 12.8, "mean_absolute_difference_in_changes_between_members_as_percent_of_their_mean_size": 150.3}}}, {"quantity": "the path's highest free energy above the separate reactants at 25 °C, in kJ/mol", "methods_and_checks": ["Each cluster is a free molecule, whose name gives the bond that breaks after a dash, or as atoms 1 and 2 of its SMILES, and one step's rate isn't a film's etch rate. The functionals' values are def2-TZVPD single points by PySCF 2.15.1, in SMD water unless another continuum is named, on B3LYP-D4's structures, which a learned potential proposed, and with B3LYP-D4's vibrations. Any CCSD(T) is Psi4 1.11's DLPNO, with MP2's correction to the basis limit and ωB97M-V's solvation. The separate reactants are the cluster alone, and the etchant with its waters, each at 1 mol/L but for water, which is pure. Every method's barrier is along the path whose top is the lowest found by ωB97M-V, though it may start from a minimum beside that path, and every method's highest free energy is on that same path, which needn't be the lowest by the other methods. These calculations missed their check against measurements. ωB97M-V's barriers are 13 kJ/mol (17%) off on average for molecules in water, and order 49 of 53 clearly different pairs rightly, but its differences are about as far off as the measured ones are large. Against films' etch rates it's 27 kJ/mol (30%) off for Si, Ge and their compounds, and 44 (54%) too low for metals' oxides. It orders only 24 of 35 clear pairs of films rightly, and wrongly makes nitride faster than silica in dilute HF, and Ge slower than Si in H₂O₂.", "A metal starts with at most four neighbours here, fewer than it has in many solids, and so may react far more easily than its film. Its levels include its uptake of water, which is taken to be fast, so they aren't like for like with a nonmetal's. It can take up only the case's own few waters, which it shares with any second metal, so it may still have too few."], "members": [{"member": "AlCl₂(H₂O)–NHAl(OH)₂(H₂O)", "ωB97M-V": 39.3, "PBE0-D3(BJ)": 45.2, "r²SCAN-D4": 32.1, "LC-ωPBE-D3(BJ)": 46.3, "ωB97M-V in C-PCM": 30.4}, {"member": "GaCl₂(H₂O)–NHGa(OH)₂(H₂O)", "ωB97M-V": 51.8, "PBE0-D3(BJ)": 49.3, "r²SCAN-D4": 42.1, "LC-ωPBE-D3(BJ)": 58.6, "ωB97M-V in C-PCM": 32.7}, {"member": "InCl₂(H₂O)–NHIn(OH)₂(H₂O)", "ωB97M-V": 29.7, "PBE0-D3(BJ)": 48.4, "r²SCAN-D4": 16.8, "LC-ωPBE-D3(BJ)": 44.0, "ωB97M-V in C-PCM": 0.8}, {"member": "ScCl₂(H₂O)–NHSc(OH)₂(H₂O)", "ωB97M-V": -40.3, "PBE0-D3(BJ)": -22.2, "r²SCAN-D4": -45.4, "LC-ωPBE-D3(BJ)": -34.5, "ωB97M-V in C-PCM": -65.8}], "agreement": {"margin": 4.0, "all methods": {"on_each_member's_sign": {"agree": 3, "disagree": 0, "too_close_to_tell": 1}, "on_each_pair's_order": {"agree": 3, "disagree": 0, "too_close_to_tell": 3}}, "PBE0-D3(BJ) against ωB97M-V": {"on_each_member's_sign": {"agree": 4, "disagree": 0}, "on_each_pair's_order": {"agree": 4, "disagree": 0, "too_close_to_tell": 2}, "mean_difference": 10.1, "mean_absolute_difference_as_percent_of_the_mean_size": 28.1, "mean_absolute_difference_in_changes_between_members_as_percent_of_their_mean_size": 26.5}, "r²SCAN-D4 against ωB97M-V": {"on_each_member's_sign": {"agree": 4, "disagree": 0}, "on_each_pair's_order": {"agree": 6, "disagree": 0}, "mean_difference": -8.72, "mean_absolute_difference_as_percent_of_the_mean_size": 21.7, "mean_absolute_difference_in_changes_between_members_as_percent_of_their_mean_size": 9.1}, "LC-ωPBE-D3(BJ) against ωB97M-V": {"on_each_member's_sign": {"agree": 4, "disagree": 0}, "on_each_pair's_order": {"agree": 5, "disagree": 0, "too_close_to_tell": 1}, "mean_difference": 8.48, "mean_absolute_difference_as_percent_of_the_mean_size": 21.0, "mean_absolute_difference_in_changes_between_members_as_percent_of_their_mean_size": 9.0}, "ωB97M-V in C-PCM against ωB97M-V": {"on_each_member's_sign": {"agree": 3, "disagree": 0, "too_close_to_tell": 1}, "on_each_pair's_order": {"agree": 5, "disagree": 0, "too_close_to_tell": 1}, "mean_difference": -20.6, "mean_absolute_difference_as_percent_of_the_mean_size": 51.1, "mean_absolute_difference_in_changes_between_members_as_percent_of_their_mean_size": 23.2}}}, {"quantity": "the free energy of the whole reaction with the neutral reagent, between separate molecules with no explicit water at 25 °C, in kJ/mol", "methods_and_checks": ["Each cluster is a free molecule, whose name gives the bond that breaks after a dash, or as atoms 1 and 2 of its SMILES, and one step's rate isn't a film's etch rate. The functionals' values are def2-TZVPD single points by PySCF 2.15.1, in SMD water unless another continuum is named, on B3LYP-D4's structures, which a learned potential proposed, and with B3LYP-D4's vibrations. Any CCSD(T) is Psi4 1.11's DLPNO, with MP2's correction to the basis limit and ωB97M-V's solvation. The separate reactants are the cluster alone, and the etchant with its waters, each at 1 mol/L but for water, which is pure.", "Against eight measured equilibria, ωB97M-V's net reactions are 28 kJ/mol (109%) too favourable for the four in which HF replaces a borate's OH, and 6 (47%) off on average for the rest."], "members": [{"member": "AlCl₂(H₂O)–NHAl(OH)₂(H₂O)", "note": "The form of [OH][Al]([OH])(<-[OH2])[NH][Al](<-[OH2])([Cl])[Cl] that is used has NH₂(Al)(Al) and OH(Al) in place of the named form's NH(Al)(Al) and OH₂(Al), since none was found that is clearly lower by ωB97M-V. The form of [NH2][Al]([OH])([OH])<-[OH2] that is used has NH₃(Al) and OH(Al) in place of the named form's NH₂(Al) and OH₂(Al), since none was found that is clearly lower by ωB97M-V.", "ωB97M-V": -27.9, "PBE0-D3(BJ)": -20.1, "r²SCAN-D4": -25.6, "LC-ωPBE-D3(BJ)": -22.8, "CCSD(T)": -30.3, "ωB97M-V in C-PCM": -21.4}, {"member": "GaCl₂(H₂O)–NHGa(OH)₂(H₂O)", "note": "The form of [OH][Ga]([OH])(<-[OH2])[NH][Ga](<-[OH2])([Cl])[Cl] that is used has NH₂(Ga)(Ga) and OH(Ga) in place of the named form's NH(Ga)(Ga) and OH₂(Ga), since none was found that is clearly lower by ωB97M-V. The form of [NH2][Ga]([OH])([OH])<-[OH2] that is used has NH₃(Ga) and OH(Ga) in place of the named form's NH₂(Ga) and OH₂(Ga), since none was found that is clearly lower by ωB97M-V.", "ωB97M-V": -2.2, "PBE0-D3(BJ)": 5.1, "r²SCAN-D4": -0.3, "LC-ωPBE-D3(BJ)": 2.7, "CCSD(T)": -3.7, "ωB97M-V in C-PCM": 2.7}, {"member": "InCl₂(H₂O)–NHIn(OH)₂(H₂O)", "note": "The form of [OH][In]([OH])(<-[OH2])[NH][In](<-[OH2])([Cl])[Cl] that is used has NH₂(In)(In) and OH(In) in place of the named form's NH(In)(In) and OH₂(In), since none was found that is clearly lower by ωB97M-V. The form of [NH2][In]([OH])([OH])<-[OH2] that is used has NH₃(In) and OH(In) in place of the named form's NH₂(In) and OH₂(In), since none was found that is clearly lower by ωB97M-V.", "ωB97M-V": 10.1, "PBE0-D3(BJ)": 16.9, "r²SCAN-D4": 11.1, "LC-ωPBE-D3(BJ)": 14.0, "CCSD(T)": 9.5, "ωB97M-V in C-PCM": 12.4}, {"member": "ScCl₂(H₂O)–NHSc(OH)₂(H₂O)", "note": "The form of [OH][Sc]([OH])(<-[OH2])[NH][Sc](<-[OH2])([Cl])[Cl] that is used has NH₂(Sc)(Sc) and OH(Sc) in place of the named form's NH(Sc)(Sc) and OH₂(Sc), since none was found that is clearly lower by ωB97M-V. The form of [NH2][Sc]([OH])([OH])<-[OH2] that is used has NH₃(Sc) and OH(Sc) in place of the named form's NH₂(Sc) and OH₂(Sc), since none was found that is clearly lower by ωB97M-V.", "ωB97M-V": -47.9, "PBE0-D3(BJ)": -40.1, "r²SCAN-D4": -46.1, "LC-ωPBE-D3(BJ)": -44.5, "CCSD(T)": -46.2, "ωB97M-V in C-PCM": -49.7}], "agreement": {"margin": 4.0, "all methods": {"on_each_member's_sign": {"agree": 3, "disagree": 0, "too_close_to_tell": 1}, "on_each_pair's_order": {"agree": 6, "disagree": 0}}, "PBE0-D3(BJ) against ωB97M-V": {"on_each_member's_sign": {"agree": 3, "disagree": 0, "too_close_to_tell": 1}, "on_each_pair's_order": {"agree": 6, "disagree": 0}, "mean_difference": 7.42, "mean_absolute_difference_as_percent_of_the_mean_size": 33.7, "mean_absolute_difference_in_changes_between_members_as_percent_of_their_mean_size": 1.8}, "r²SCAN-D4 against ωB97M-V": {"on_each_member's_sign": {"agree": 3, "disagree": 0, "too_close_to_tell": 1}, "on_each_pair's_order": {"agree": 6, "disagree": 0}, "mean_difference": 1.75, "mean_absolute_difference_as_percent_of_the_mean_size": 7.9, "mean_absolute_difference_in_changes_between_members_as_percent_of_their_mean_size": 2.0}, "LC-ωPBE-D3(BJ) against ωB97M-V": {"on_each_member's_sign": {"agree": 3, "disagree": 0, "too_close_to_tell": 1}, "on_each_pair's_order": {"agree": 6, "disagree": 0}, "mean_difference": 4.32, "mean_absolute_difference_as_percent_of_the_mean_size": 19.6, "mean_absolute_difference_in_changes_between_members_as_percent_of_their_mean_size": 3.1}, "CCSD(T) against ωB97M-V": {"on_each_member's_sign": {"agree": 3, "disagree": 0, "too_close_to_tell": 1}, "on_each_pair's_order": {"agree": 6, "disagree": 0}, "mean_difference": -0.7, "mean_absolute_difference_as_percent_of_the_mean_size": 7.0, "mean_absolute_difference_in_changes_between_members_as_percent_of_their_mean_size": 6.6}, "ωB97M-V in C-PCM against ωB97M-V": {"on_each_member's_sign": {"agree": 3, "disagree": 0, "too_close_to_tell": 1}, "on_each_pair's_order": {"agree": 6, "disagree": 0}, "mean_difference": 2.97, "mean_absolute_difference_as_percent_of_the_mean_size": 17.6, "mean_absolute_difference_in_changes_between_members_as_percent_of_their_mean_size": 13.8}}}]}